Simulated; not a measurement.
{"formula": "Sr6Sc2Al4O15", "space_group": "C2", "property": "point defect", "of": {"defect": "Al vacancy", "site": ["Al", "4c", 0.1923, 0.0352, 0.7552]}, "method": {"name": "HSE06 supercell at one k-point, with the atoms held where r²SCAN left them after a search in PBEsol, and corrected for its size", "program": "VASP 6.6.1, with our DFT code for the band gap and the permittivities, and pydefect 0.10.1 for the correction"}, "notes": ["At a charge of −1 or above, the vacancy's holes can bond the anions around it in many ways. So further starting structures brought those anions together, or moved one towards the empty site. The most promising new structures, if any, were also relaxed in r²SCAN, and count where it finds them clearly lower. A still lower one isn't ruled out.", "Only the nearest neighbours are listed, so longer bonds may be left out.", "The remaining notes are on the crystal's structure and ground state.", "The gap in r²SCAN is typically 20 to 30% too narrow, by our tests."], "caution": "Some of these results are doubtful; see the notes after them.", "structure": {"cell": {"a": 17.215, "b": 5.626, "c": 7.559, "beta": 91.33}, "sites": [["Sr", "2a", 0, 0, 0], ["Sr", "2b", 0, 0.9401, 0.5], ["Sr", "4c", 0.1621, 0.5464, 0.9722], ["Sr", "4c", 0.1736, 0.5268, 0.4983], ["Sc", "4c", 0.1583, 0.0263, 0.2489], ["Al", "4c", 0.0153, 0.5007, 0.2283], ["Al", "4c", 0.1923, 0.0352, 0.7552], ["O", "2a", 0, 0.4846, 0], ["O", "4c", 0.0549, 0.2225, 0.2779], ["O", "4c", 0.0707, 0.6064, 0.6894], ["O", "4c", 0.0874, 0.7222, 0.2537], ["O", "4c", 0.1401, 0.03, 0.9535], ["O", "4c", 0.1616, 0.0296, 0.5303], ["O", "4c", 0.2383, 0.3012, 0.2278], ["O", "4c", 0.2472, 0.3006, 0.7664]], "relaxed_in": "r²SCAN", "starting_structure": "a guess, made by putting other elements into another crystal's structure, and relaxing or resizing it with learned potentials"}, "values": {"host_band_gap_eV": 5.78, "stable_charges": [3, 1, -1, -3], "further_charges_may_be_stable": true, "transition_levels": [{"charges": "+3/+1", "above_valence_band_eV": 1.16, "below_conduction_band_eV": 4.62}, {"charges": "+1/-1", "above_valence_band_eV": 1.81, "below_conduction_band_eV": 3.96}, {"charges": "-1/-3", "above_valence_band_eV": 2.07, "below_conduction_band_eV": 3.7}]}, "ground_state": {"method": "r²SCAN", "program": "our DFT code", "energy_above_hull_meV_per_atom": 0, "magnetic_order": "none"}, "notes_on_the_results": {"notes": ["Charges from +3 to −3 were calculated, in a supercell of 108 atoms whose images lie 11.7 Å apart. There, at one mean-value k-point, away from Γ, VASP relaxed 57 defect structures with PBEsol, and then, with r²SCAN, the best at each charge that the defect held. A relaxation stops, often at its first step in the second functional, once it is predicted to gain under 4 meV more in the first or 8 meV in the second, and that gain is counted. One that runs out of steps may have up to 50 meV left. The size correction (after Kumagai and Oba) uses a static permittivity of 13.2 to 18.2 by axis. Of two sites it is on the one that is lowest at a charge of −3, by 0.15 eV in PBEsol. Its other charges were started only there, and on another site its levels may differ.", "VASP then ran HSE06 on seven of the defect's structures and on the perfect cell, with the atoms held. Those are the states that were stable in r²SCAN or might become so, and the hybrid hasn't tested any other charge. The valence-band top is the perfect cell's highest level, moved by r²SCAN's step from its k-point to the true top, and the gap of 5.8 eV is HSE06's by our DFT code.", "A hybrid can put a charge's structures and spins in another order than r²SCAN does, and tends to favour bonds between anions. So any other one that r²SCAN had relaxed was to be repeated too, if by r²SCAN's differences of energy it would come within 0.2 eV of being stable in HSE06, or within 0.8 eV where it has more such bonds than r²SCAN's choice. That added one run, at a charge of −1. For the charge of −1, another structure lies 0.14 eV below the first one that HSE06 ran, and takes its place. r²SCAN had put it about as low as its own choice.", "As the Fermi level rises through the gap, the defect's charge goes from +3 to +1, then −1, then −3. (+3/+1) lies 1.16 eV above the valence-band top and 4.62 eV below the conduction-band bottom. It takes more than one electron at once, but there the charge +2 lies 0.02 eV higher, so near that a negative U isn't shown. (+1/−1) lies 1.81 eV above the valence-band top and 3.96 eV below the conduction-band bottom. It takes more than one electron at once (negative U), and there the charge 0 lies 0.11 eV higher. (−1/−3) lies 2.07 eV above the valence-band top and 3.70 eV below the conduction-band bottom. It takes more than one electron at once, but there the charge −2 lies 0.07 eV higher, so near that a negative U isn't shown.", "Counting from the valence-band top, the study from r²SCAN's energies, in the same gap, has (+3/+2) at 1.04 eV; (+2/+1) at 1.16 eV; (+1/0) at 1.71 eV; (0/−2) at 1.87 eV; (−2/−3) at 2.05 eV.", "At a charge of −3, its 4 nearest O (at first 1.77 Å away) move about 0.25 Å outwards. At a charge of −1, one O atom nearby moves 1.7 Å, and then has 1 O at 1.47 Å. At a charge of +1, one O atom nearby moves 1.4 Å towards the site, and then has 2 O at 1.47 Å. At a charge of +3, one O atom nearby moves 2.1 Å, into the empty site, and then has 2 O at 1.40 to 1.52 Å, while one other O atom moves 1.3 Å, and 4 atoms have between them formed 3 O–O bonds of 1.40 to 1.52 Å.", "At a charge of 0, HSE06 leaves a force of 1.6 eV/Å, net of any in the perfect cell, on an atom of a localised state that misses being stable by 0.11 eV, so that state might gain up to some tenths of an eV by relaxing.", "HSE06 often makes so wide a gap too narrow, by a few tenths of an eV or, in the widest, by over 2 eV, so levels may lie further from one edge or both than is given, and one just inside the true gap may be missed."], "on_the_method": {"known_error": "This sort of defect wasn't checked systematically, but donors' levels deeper than 0.1 eV were 0.3 eV from measured ones on average, and anion vacancies' 0.5 eV."}}, "run_times": {"this_property": ["Our DFT code, r²SCAN single point (27 atoms, 24 k-points): 25 s on 4 vCPUs (Intel Xeon).", "Our DFT code, HSE06 single point with band energies (27 atoms, 15 k-points, bands at 2 k-points): 97 s on 16 vCPUs (Intel Xeon).", "Our DFT code, r²SCAN single point with band energies (27 atoms, 50 k-points, bands at 4 k-points): 13 s on 16 vCPUs (Intel Xeon).", "Our DFT code, r²SCAN DFPT Γ-point phonons, permittivity and Born charges with their ground state (27 atoms, 24 k-points, further k-points of its own for the field's response): 82 s on 16 vCPUs (Intel Xeon).", "pydefect, finite-size charge corrections, 68 runs: 2 to 4 s each on 4 vCPUs, summing to 3.1 min.", "Its runs, timed or not, include those on the perfect crystal, and the semilocal search for the defect's structures."]}}